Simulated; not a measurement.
{"material": "amorphous B₀.₅Si₀.₅O₁.₀₇N₀.₄₆ on GaN", "family": "amorphous insulators on GaN and silicon carbide", "design": {"channel": "GaN", "host": "B", "guest": "Si", "share": 0.5, "nitrogen": 0.3}, "what": "one cell of amorphous B₀.₅Si₀.₅O₁.₀₇N₀.₄₆", "formula": "B25N23O53Si25", "method": "Quenched from the melt with the learned potential PET-MAD, which also gave the vibrations, and relaxed with its cell in r²SCAN (our DFT code). The gap with vibrations is from one snapshot, so its difference from the gap at rest is noisy. A gap is at Γ. It passes over one filled level for every 20 anions, and up to as many empty ones that are spread over fewer than ten atoms. The optical permittivity is from r²SCAN in VASP.", "check_against_measurements": {"summary": "Barriers for holes were compared with 18 photoemission values from three groups, mostly of simple oxides on GaN. A change of insulator within one group's values was 0.63 eV off, against 1.03 eV for predicting no change, but among the metal oxides alone it was hardly better than predicting no change. Barriers for electrons failed the same check (1.6 eV off, no better than no change), and oxynitrides, the interface's own dipole and the other properties are unchecked.", "properties": {"barrier for holes": {"bar": "missed, with an error in a change of 0.63 eV, where 0.5 was allowed and predicting no change gives 1.03", "least_change_taken_as_resolved": "0.65 eV"}}, "failed": {"barrier for electrons": "an error in a change of 1.63 eV, against a bar of 0.50 and 1.60 for predicting no change"}}, "known_limit": "Against 12 measured cases on GaN and SiC, ten of this method's conduction edges were within about 0.8 eV, as often high as low. MgO's was about 3 eV too low, and that of an oxide of Al and Ti 1.5 eV too high. So a change in the barrier for electrons between insulators was no better than predicting none.", "caveats": ["By our own rule, a cell is partly crystallised if its cations' strongest Bragg peak is over half a perfect crystal's. Glassy ones have 0.15 to 0.4 of it, and some lie between.", "The hybrid's gaps of these glasses can miss those of real films by about 2 eV either way. Silica's is 9.9 eV against a measured 8.9 (Afanas'ev and Stesmans, 2000), and MgO's barriers on GaN are 2.3 eV for holes and 0.1 for electrons, against a measured 1.2 and 2.8 (Supardan and colleagues, 2019)."], "quench_ps": 13.8, "partly_crystallised": false, "density_g_cm3": 2.176, "optical_permittivity_zz": 2.495, "gap_ev": {"r2scan": 4.586, "hse06": 5.687, "dielectric_dependent_pbe0": 7.979, "dielectric_dependent_pbe0_with_vibrations": 7.392}, "cations": {"B": {"anions_around": 2.96, "median_bond_angstrom": 1.391}, "Si": {"anions_around": 4.0, "median_bond_angstrom": 1.648}}, "largest_force_left_ev_angstrom": 0.039, "structure_from_learned_potential": {"lattice_angstrom": [[11.822, 0.0, 0.0], [0.0, 11.822, 0.0], [0.0, 0.0, 11.822]], "sites_fractional": [["B", 0.8213, 0.8019, 0.5117], ["Si", 0.7708, 0.5785, 0.2049], ["O", 0.5057, 0.4226, 0.416], ["O", 0.1094, 0.2966, 0.9718], ["Si", 0.0257, 0.0892, 0.573], ["B", 0.7459, 0.0669, 0.7747], ["O", 0.939, 0.6168, 0.3729], ["B", 0.8588, 0.4184, 0.2086], ["Si", 0.7858, 0.2327, 0.2882], ["O", 0.8829, 0.7827, 0.6137], ["N", 0.4883, 0.9146, 0.9425], ["N", 0.1545, 0.7249, 0.9244], ["Si", 0.1182, 0.8018, 0.8022], ["O", 0.8939, 0.455, 0.8291], ["B", 0.5845, 0.4998, 0.4517], ["N", 0.8539, 0.1009, 0.2987], ["B", 0.3824, 0.9402, 0.0005], ["O", 0.2374, 0.021, 0.2038], ["B", 0.3697, 0.027, 0.1955], ["O", 0.4567, 0.4337, 0.7909], ["O", 0.1566, 0.4768, 0.2815], ["N", 0.2549, 0.7943, 0.2626], ["Si", 0.3557, 0.3095, 0.0674], ["O", 0.9775, 0.4239, 0.3972], ["N", 0.8005, 0.4764, 0.3034], ["O", 0.9873, 0.8437, 0.7965], ["N", 0.8011, 0.7097, 0.2445], ["Si", 0.5613, 0.1335, 0.2991], ["B", 0.5017, 0.8778, 0.6136], ["O", 0.4288, 0.9627, 0.5786], ["O", 0.048, 0.9395, 0.2664], ["Si", 0.1701, 0.1748, 0.9754], ["O", 0.2847, 0.9777, 0.9542], ["N", 0.0557, 0.1028, 0.4349], ["O", 0.9449, 0.6029, 0.9453], ["B", 0.737, 0.9806, 0.596], ["B", 0.3417, 0.7319, 0.2366], ["O", 0.1384, 0.8587, 0.0801], ["N", 0.6552, 0.2241, 0.2203], ["B", 0.1486, 0.104, 0.1731], ["O", 0.7717, 0.279, 0.4174], ["N", 0.4098, 0.9405, 0.1201], ["B", 0.1079, 0.1926, 0.7499], ["Si", 0.7351, 0.3467, 0.5324], ["Si", 0.1184, 0.4249, 0.4023], ["O", 0.1066, 0.0939, 0.0655], ["O", 0.0182, 0.5064, 0.6608], ["B", 0.097, 0.5123, 0.5857], ["O", 0.1506, 0.2909, 0.415], ["B", 0.9049, 0.5077, 0.3646], ["N", 0.1726, 0.5014, 0.5078], ["Si", 0.5734, 0.1681, 0.5541], ["O", 0.6558, 0.4375, 0.8136], ["O", 0.4887, 0.2835, 0.0769], ["N", 0.0896, 0.1672, 0.2538], ["N", 0.5354, 0.2021, 0.4216], ["Si", 0.8789, 0.2458, 0.7027], ["O", 0.5648, 0.262, 0.8143], ["Si", 0.4317, 0.3064, 0.4061], ["O", 0.6816, 0.4709, 0.5074], ["B", 0.8798, 0.714, 0.3433], ["O", 0.5458, 0.5967, 0.8672], ["N", 0.127, 0.4845, 0.0789], ["O", 0.5594, 0.6088, 0.4266], ["B", 0.6614, 0.1973, 0.8569], ["B", 0.6506, 0.5438, 0.8554], ["O", 0.6521, 0.0599, 0.576], ["Si", 0.1666, 0.8903, 0.2106], ["B", 0.5581, 0.3737, 0.8037], ["O", 0.1283, 0.1474, 0.6448], ["O", 0.9106, 0.154, 0.6048], ["O", 0.5252, 0.7921, 0.5416], ["O", 0.3427, 0.597, 0.8376], ["N", 0.0173, 0.2833, 0.7571], ["O", 0.3133, 0.3938, 0.9652], ["O", 0.2933, 0.1905, 0.038], ["N", 0.1386, 0.4845, 0.8432], ["O", 0.7929, 0.9216, 0.2409], ["N", 0.88, 0.5081, 0.1266], ["O", 0.7376, 0.712, 0.4991], ["N", 0.7956, 0.9753, 0.7047], ["O", 0.6541, 0.0329, 0.3255], ["Si", 0.705, 0.8185, 0.2366], ["Si", 0.2629, 0.0146, 0.8226], ["N", 0.4322, 0.1058, 0.2499], ["Si", 0.0197, 0.4277, 0.7769], ["Si", 0.9155, 0.8914, 0.6864], ["Si", 0.9947, 0.0619, 0.3089], ["O", 0.2865, 0.3737, 0.1712], ["O", 0.8362, 0.3537, 0.6246], ["O", 0.5498, 0.8822, 0.719], ["Si", 0.2057, 0.617, 0.8337], ["Si", 0.0005, 0.5659, 0.0667], ["O", 0.6324, 0.8402, 0.1203], ["O", 0.5993, 0.0654, 0.0808], ["O", 0.6831, 0.2336, 0.9743], ["O", 0.7622, 0.9123, 0.5091], ["O", 0.0108, 0.9606, 0.6122], ["O", 0.195, 0.9099, 0.7672], ["O", 0.6306, 0.5811, 0.1697], ["O", 0.4523, 0.1577, 0.6194], ["O", 0.162, 0.692, 0.7245], ["B", 0.1912, 0.4447, 0.1779], ["B", 0.1094, 0.1932, 0.3733], ["O", 0.8708, 0.3059, 0.2045], ["N", 0.6374, 0.066, 0.8318], ["Si", 0.6124, 0.7324, 0.4556], ["N", 0.7795, 0.1844, 0.7876], ["B", 0.1148, 0.7543, 0.0375], ["O", 0.6366, 0.2795, 0.5994], ["B", 0.8598, 0.5489, 0.8875], ["B", 0.7647, 0.018, 0.2933], ["Si", 0.6088, 0.2052, 0.083], ["B", 0.4467, 0.5422, 0.831], ["N", 0.4315, 0.6669, 0.2079], ["N", 0.3932, 0.0354, 0.7694], ["O", 0.0491, 0.6881, 0.1081], ["O", 0.8921, 0.8048, 0.4084], ["O", 0.6113, 0.8, 0.3343], ["B", 0.4173, 0.0538, 0.6513], ["N", 0.1736, 0.134, 0.8378], ["Si", 0.1767, 0.4153, 0.9623], ["O", 0.7513, 0.5915, 0.8913], ["Si", 0.5232, 0.9779, 0.8182], ["B", 0.5312, 0.6252, 0.1923], ["Si", 0.5493, 0.9391, 0.0728]]}, "structure_after_r2scan": {"lattice_angstrom": [[10.865, 0.548, -0.029], [0.548, 12.206, 0.125], [-0.029, 0.125, 12.358]], "sites_fractional": [["B", 0.8156, 0.815, 0.52], ["Si", 0.7972, 0.583, 0.2392], ["O", 0.4951, 0.4619, 0.3912], ["O", 0.0847, 0.3054, 0.9502], ["Si", 0.0416, 0.0874, 0.5666], ["B", 0.7531, 0.0791, 0.7664], ["O", 0.9696, 0.6173, 0.41], ["B", 0.8705, 0.4145, 0.2371], ["Si", 0.7592, 0.234, 0.2979], ["O", 0.8791, 0.8001, 0.6205], ["N", 0.5125, 0.9229, 0.9467], ["N", 0.13, 0.7214, 0.9238], ["Si", 0.1168, 0.8056, 0.807], ["O", 0.9269, 0.5051, 0.7532], ["B", 0.5641, 0.5352, 0.4469], ["N", 0.8292, 0.1028, 0.3225], ["B", 0.393, 0.9399, 0.0015], ["O", 0.2103, 0.0051, 0.1687], ["B", 0.3548, 0.0217, 0.182], ["O", 0.4692, 0.4485, 0.8026], ["O", 0.1763, 0.4506, 0.2704], ["N", 0.2339, 0.791, 0.2526], ["Si", 0.3528, 0.27, 0.0543], ["O", 0.0375, 0.4284, 0.4337], ["N", 0.8438, 0.4813, 0.335], ["O", 0.9794, 0.8665, 0.7941], ["N", 0.817, 0.7097, 0.2781], ["Si", 0.5152, 0.1478, 0.2941], ["B", 0.4959, 0.8989, 0.6264], ["O", 0.4193, 0.9921, 0.5954], ["O", 0.022, 0.9389, 0.2631], ["Si", 0.1325, 0.1765, 0.9659], ["O", 0.2805, 0.9666, 0.9563], ["N", 0.068, 0.0918, 0.4308], ["O", 0.9437, 0.5322, 0.9435], ["B", 0.7273, 0.007, 0.5842], ["B", 0.3273, 0.7252, 0.224], ["O", 0.0887, 0.8451, 0.0764], ["N", 0.6285, 0.2218, 0.2199], ["B", 0.1168, 0.0984, 0.1547], ["O", 0.7292, 0.2936, 0.4158], ["N", 0.4198, 0.9411, 0.1163], ["B", 0.11, 0.1869, 0.7408], ["Si", 0.6989, 0.3616, 0.5243], ["Si", 0.1668, 0.382, 0.3816], ["O", 0.0577, 0.1113, 0.0561], ["O", 0.1407, 0.4595, 0.636], ["B", 0.2199, 0.4335, 0.5659], ["O", 0.187, 0.2517, 0.3819], ["B", 0.9482, 0.5114, 0.395], ["N", 0.2884, 0.4036, 0.4796], ["Si", 0.5255, 0.1828, 0.5389], ["O", 0.6824, 0.4446, 0.8455], ["O", 0.4907, 0.2222, 0.0467], ["N", 0.072, 0.1506, 0.2492], ["N", 0.4726, 0.2249, 0.4106], ["Si", 0.8773, 0.2483, 0.6941], ["O", 0.5867, 0.2776, 0.8319], ["Si", 0.4439, 0.3568, 0.4477], ["O", 0.6624, 0.4921, 0.5076], ["B", 0.8986, 0.7132, 0.3748], ["O", 0.5536, 0.6135, 0.8525], ["N", 0.1375, 0.4668, 0.0746], ["O", 0.528, 0.6418, 0.44], ["B", 0.6833, 0.1957, 0.8698], ["B", 0.6681, 0.5579, 0.8469], ["O", 0.646, 0.1045, 0.5629], ["Si", 0.1382, 0.8848, 0.1923], ["B", 0.5809, 0.3863, 0.8269], ["O", 0.1475, 0.1366, 0.6443], ["O", 0.9188, 0.1677, 0.594], ["O", 0.5037, 0.8176, 0.5528], ["O", 0.3413, 0.6069, 0.8579], ["N", 0.0246, 0.2926, 0.7338], ["O", 0.3183, 0.3586, 0.9564], ["O", 0.264, 0.1739, 0.032], ["N", 0.1514, 0.4822, 0.8385], ["O", 0.7737, 0.9272, 0.2762], ["N", 0.8853, 0.4989, 0.1515], ["O", 0.7289, 0.7309, 0.5089], ["N", 0.7925, 0.0003, 0.6846], ["O", 0.6143, 0.0508, 0.3464], ["Si", 0.7059, 0.8193, 0.2585], ["Si", 0.2562, 0.008, 0.8315], ["N", 0.3901, 0.1072, 0.2387], ["Si", 0.0552, 0.4267, 0.7472], ["Si", 0.9181, 0.9067, 0.6777], ["Si", 0.9831, 0.057, 0.3178], ["O", 0.3087, 0.3429, 0.1603], ["O", 0.7881, 0.3445, 0.6264], ["O", 0.5592, 0.897, 0.7228], ["Si", 0.1942, 0.6162, 0.8401], ["Si", 0.9931, 0.5423, 0.0662], ["O", 0.6522, 0.8263, 0.1342], ["O", 0.6409, 0.0414, 0.097], ["O", 0.7147, 0.2074, 0.9854], ["O", 0.7432, 0.9294, 0.5086], ["O", 0.0236, 0.964, 0.6066], ["O", 0.2085, 0.8994, 0.7775], ["O", 0.6496, 0.5777, 0.2029], ["O", 0.4168, 0.1782, 0.6273], ["O", 0.1557, 0.695, 0.7332], ["B", 0.2094, 0.421, 0.1662], ["B", 0.1213, 0.1663, 0.3558], ["O", 0.8525, 0.3079, 0.2293], ["N", 0.6478, 0.0746, 0.8336], ["Si", 0.5917, 0.7559, 0.4647], ["N", 0.8004, 0.1832, 0.7899], ["B", 0.0797, 0.7445, 0.03], ["O", 0.5504, 0.324, 0.5572], ["B", 0.8815, 0.5503, 0.8483], ["B", 0.7358, 0.024, 0.3205], ["Si", 0.6288, 0.176, 0.0845], ["B", 0.4536, 0.555, 0.8365], ["N", 0.4211, 0.6527, 0.1949], ["N", 0.3893, 0.0499, 0.7822], ["O", 0.0165, 0.6696, 0.0873], ["O", 0.9016, 0.8056, 0.4295], ["O", 0.5919, 0.8101, 0.3421], ["B", 0.3998, 0.075, 0.6685], ["N", 0.1475, 0.1247, 0.8382], ["Si", 0.1747, 0.4051, 0.9533], ["O", 0.7704, 0.6126, 0.8474], ["Si", 0.5365, 0.9866, 0.8245], ["B", 0.536, 0.6194, 0.2002], ["Si", 0.5726, 0.9323, 0.0763]]}, "run_times": ["r²SCAN and HSE06 on the channel's crystal in our DFT code (4 atoms): 11 s on 16 vCPUs (Intel Xeon).", "melt, quench and vibrations of the glass with PET-MAD, 6 runs (126 atoms): 2,983 to 3,091 s each on 4 vCPUs (AMD EPYC).", "r²SCAN relaxation of the glass in our DFT code, 6 runs (126 atoms): 103 to 476 s each on 16 vCPUs (AMD EPYC).", "levels of the glass in our DFT code, once with HSE06 and twice with dielectric-dependent PBE0, 6 runs (126 atoms): 282 to 423 s each on 16 vCPUs (AMD EPYC, Intel Xeon).", "melt and quench of the insulator on the channel with PET-MAD, 10 runs (312 atoms): 1,019 to 1,693 s each on 16 vCPUs (AMD EPYC, Intel Xeon).", "r²SCAN relaxation of the stack in our DFT code, 10 runs (402 atoms): 353 to 1,371 s each on 16 vCPUs (AMD EPYC, Intel Xeon)."]}